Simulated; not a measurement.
{"formula": "Mn7(PO4)6", "space_group": "P-1", "property": "orbital make-up of the electronic states", "method": {"name": "r²SCAN+U (U = 1.7 eV on Mn), with Löwdin's projections of the states", "program": "our DFT code", "known_error": "In our tests on eleven compounds of Cr to Ni, VASP's U, which acts on other orbitals than our DFT code's, gave the d states 1 to 9 points more of the valence edge, in one made the lowest empty state another band's, and moved the d states' centre up by up to 0.4 eV and the anion's p down by up to 0.6 in the five where those were compared, while another choice of orbitals often changes a share by 10 to 60% of itself."}, "notes": ["Our DFT code projects the states on free atoms' orbitals, made orthogonal by Löwdin's method, and our own script averages over energy, so counts and shares are approximate.", "A shell's centre is the mean energy of the middle 80% of its filled states, over all its element's atoms, and its marks are the means around their 10% and 90% points. Its count includes its share of the bonds, so a formally empty shell has one too.", "What a shell has below the lowest energy that is counted, as in the 2s bands of N, O and F, is left out, so its count can be short.", "Energies are from the valence-band top, and states are counted down to −12 eV. A shell may have gaps between its marks, so its centre is a mean and needn't be a level. Weight in a distant band can pull a mark far out, and the centre too.", "The U lowers the filled states of the shell that it acts on and raises the empty ones, so these figures depend on its size.", "The shares of the highest filled and the lowest empty state are means over any states that are degenerate with them. Those within 0.3 eV can differ, since a flatter band nearby can outweigh that state.", "The rest of the states lies in shells that aren't named, such as most elements' outer s, or in no orbital, as between the atoms. Most metals' empty p shells aren't projected on, so their neighbours' counts and shares take in part of that weight.", "The remaining notes are on the crystal's structure and ground state.", "In our tests on oxides of divalent Mn or Ni, the gap in r²SCAN with a U was mostly too narrow, by up to 1.8 eV.", "r²SCAN+U can choose the wrong magnetic order, or give one to a crystal that really has none."], "caution": "The crystal's structure or ground state is in some doubt; see the notes after the results.", "values": {"filled_shells": {"Mn 3d": {"electrons_per_atom": 5.0, "centre_eV": -3.26, "lower_mark_eV": -6.3, "upper_mark_eV": -0.9}, "P 3p": {"electrons_per_atom": 1.0, "centre_eV": -6.28, "lower_mark_eV": -7.6, "upper_mark_eV": -3.2}, "O 2p": {"electrons_per_atom": 5.1, "centre_eV": -4.11, "lower_mark_eV": -7.7, "upper_mark_eV": -1.5}}, "shares_within_0.3_eV_of_the_valence_band_top_percent": {"Mn 3d": 53, "O 2p": 43, "P 3p": 1, "the rest": 4}, "shares_within_0.3_eV_of_the_conduction_band_bottom_percent": {"Mn 3d": 59, "O 2p": 29, "P 3p": 2, "the rest": 10}, "shares_of_the_highest_filled_state_percent": {"O 2p": 49, "Mn 3d": 47, "the rest": 3}, "shares_of_the_lowest_empty_state_percent": {"Mn 3d": 60, "O 2p": 27, "P 3p": 2, "the rest": 11}, "other_spins_edge_below_the_valence_band_top_eV": 0.23, "other_spins_edge_above_the_conduction_band_bottom_eV": 2.38, "top_and_bottom_have_opposite_spins": false}, "structure": {"cell": {"a": 6.337, "b": 8.335, "c": 9.147, "alpha": 100.45, "beta": 108.38, "gamma": 103.17}, "sites": [["Mn", "1a", 0, 0, 0], ["Mn", "2i", 0.0631, 0.7544, 0.5441], ["Mn", "2i", 0.269, 0.8007, 0.2547], ["Mn", "2i", 0.3659, 0.4457, 0.1069], ["P", "2i", 0.1092, 0.6115, 0.8518], ["P", "2i", 0.2376, 0.1642, 0.7733], ["P", "2i", 0.392, 0.2248, 0.3654], ["O", "2i", 0.0186, 0.2041, 0.6654], ["O", "2i", 0.1019, 0.6113, 0.6836], ["O", "2i", 0.1156, 0.5217, 0.1606], ["O", "2i", 0.1454, 0.7821, 0.9625], ["O", "2i", 0.2279, 0.2009, 0.9434], ["O", "2i", 0.2246, 0.9808, 0.7142], ["O", "2i", 0.2413, 0.2571, 0.4621], ["O", "2i", 0.2731, 0.0511, 0.2376], ["O", "2i", 0.3123, 0.5347, 0.9222], ["O", "2i", 0.3678, 0.7711, 0.5135], ["O", "2i", 0.4414, 0.3689, 0.2866], ["O", "2i", 0.461, 0.2842, 0.7747]], "relaxed_in": "r²SCAN+U (U = 1.7 eV on Mn)", "starting_structure": "a calculated one from the Alexandria database"}, "ground_state": {"method": "r²SCAN+U", "program": "our DFT code", "energy_above_hull_meV_per_atom": 5, "magnetic_order": "ferrimagnetic", "kind_of_order_is_decided_in_this_method": false}, "notes_on_the_results": {"notes": ["The remaining notes are on the crystal's structure and ground state.", "The magnetic order is undecided, since the lowest states are too close to rank with confidence.", "The gap depends on the order: in r²SCAN+U and on the same k-points, another state, with opposed spins and no net moment, has a gap that is 0.31 eV wider.", "The electrons with a U may settle in several states, and this is the lowest that a search found in this cell."]}, "run_times": {"this_property": ["Our DFT code, r²SCAN+U single point with density of states (37 atoms, 80 k-points, 490-point k-mesh for the density of states, spin-polarised): 5.6 min on 16 vCPUs (AMD EPYC)."]}}